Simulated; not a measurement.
{"formula": "CsIrPbH6", "space_group": "P3m1", "property": "effective masses", "method": {"name": "r²SCAN without spin–orbit coupling or phonons, as the bare bands' conductivity masses, averaged over each edge's carriers at 300 K", "program": "The DFT code and BoltzTraP2 26.3.1"}, "notes": ["A carrier's mass is the harmonic mean over directions.", "The distance to the next band is the least at one k-point, among the states within 0.1 eV of the edge.", "Spin–orbit coupling on its heavy atoms can change the masses markedly.", "Coordinates of k are in the reciprocal axes of the conventional cell.", "The remaining notes are on the crystal's structure and ground state.", "The gap in r²SCAN is typically 20 to 30% too narrow, by our tests.", "With spin–orbit coupling a gap in r²SCAN is usually too narrow, so it needn't be nearer the real one than the gap without."], "caution": "Some of these results are doubtful; see the notes after them.", "values": {"electron_mass_mₑ": 0.97, "electron_masses_by_direction_mₑ": {"in the ab plane": 0.71, "along c": 3.6}, "electron_density_of_states_mass_mₑ": 2.7, "effective_density_of_conduction_states_at_300_K_per_cm3": 1.1e+20, "conduction_bottom_at": "L", "distance_to_the_next_conduction_band_eV": 1.66, "hole_mass_mₑ": 4.1, "hole_masses_by_direction_mₑ": {"in the ab plane": 5.0, "along c": 3.0}, "hole_density_of_states_mass_mₑ": 12, "effective_density_of_valence_states_at_300_K_per_cm3": 1.1e+21, "valence_top_at": "near k = (0.25, 0.25, 0)", "distance_to_the_next_valence_band_eV": 0.72}, "structure": {"cell": {"a": 5.155, "c": 6.131}, "sites": [["Cs", "1a", 0, 0, 0], ["Ir", "1b", "1/3", "2/3", 0.4173], ["Pb", "1c", "2/3", "1/3", 0.5354], ["H", "3d", 0.1792, 0.8208, 0.5662], ["H", "3d", 0.4821, 0.5179, 0.2474]], "relaxed_in": "r²SCAN", "starting_structure": "a calculated one from the Alexandria database"}, "ground_state": {"method": "r²SCAN", "program": "dft", "energy_above_hull_meV_per_atom": 0, "magnetic_order": "none"}, "notes_on_the_results": {"on_the_method": {"known_error": "We have no test on bands as narrow as its holes', whose masses depend strongly on the functional, and whose real carriers often hop as small polarons."}}, "run_times": {"this_property": ["r²SCAN single point with band energies (9 atoms, 100 k-points, bands at 55 k-points): 7 s on 4 vCPUs (Intel Xeon).", "r²SCAN single point with band energies, 4 runs (9 atoms, 100 k-points): from 5 s (bands at 320 k-points) to 10 s (bands at 264 k-points) on 16 vCPUs, summing to 30 s.", "BoltzTraP2, band interpolation and Boltzmann transport (9 atoms, 2 bands, 564 irreducible k-points): 6 s on 4 vCPUs (Intel Xeon).", "Together these used 8.9 vCPU-minutes."]}}